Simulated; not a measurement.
{"formula": "NbP2", "space_group": "C2/m", "property": "phonon-limited electrical resistivity", "method": {"name": "An attempt at harmonic phonons and their coupling to the electrons by linear response in r²SCAN, without spin–orbit coupling, and then at the Boltzmann equation, whose result our own script scales to the converged plasma energy", "program": "dft"}, "notes": ["The DFT code relaxed the crystal again in r²SCAN, where its volume is the same. Linear response gave its harmonic phonons and their coupling to the electrons, on a mesh that stands for a supercell 12 Å wide. The electrons' smearing of 0.4 eV, with which the phonons were calculated, can hide a weak charge-density wave. For the sums over the Fermi surface, the phonons and their coupling were interpolated onto a much denser mesh."], "caution": "Some of these results are doubtful; see the notes after them.", "structure": {"cell": {"a": 8.874, "b": 3.294, "c": 7.558, "beta": 119.06}, "sites": [["Nb", "4i", 0.1598, 0, 0.2008], ["P", "4i", 0.1332, 0, 0.5265], ["P", "4i", 0.4032, 0, 0.0988]], "relaxed_in": "r²SCAN", "starting_structure": "a calculated one from the Materials Project"}, "values": {"resistivity_300K_microohm_cm": null}, "ground_state": {"method": "r²SCAN", "program": "dft", "energy_above_hull_meV_per_atom": 0, "magnetic_order": "none"}, "notes_on_the_results": {"notes": ["No value is given. It is a semimetal or a poor metal, with a plasma energy of 1.1 eV in r²SCAN, whose few carriers depend too much on the functional and the mesh.", "The run's numbers follow all the same. They may be far off.", "By the Boltzmann equation, phonons give a perfect crystal 51.0 μΩ cm at 300 K, as the inverse of its mean conductivity. Its principal values are 26.6 at 28° to c, 77.9 along b and 118 at 1° to a.", "Carriers, in r²SCAN: a plasma energy of 1.07 eV, 0.04 states per eV per atom at the Fermi level, and a root mean square speed of 0.44 × 10⁶ m/s. The plasma energy is a root mean square over directions. Its principal values are 0.711 at 1° to a, 0.874 along b and 1.46 at 28° to c.", "Scattering: λ = 0.05, and λ_tr = 0.06 with each collision counted by how much it turns the current. Half of λ_tr comes from phonons under 33.5 meV. The lifetime, by Drude's formula, is 84.4 fs.", "In μΩ cm, the resistivity is 1207 λ_tr over the square of the plasma energy in eV, times 0.87 for how fully 300 K excites the phonons, and times 1.00 for the rest: the current favours the states that scatter least, and the bands change within kT of the Fermi level. With only the temperature and the phonons' excitation changed, as in Ziman's formula, it rises by 0.424% per K at 300 K, and falls to 4.01 μΩ cm at 77 K, where that formula errs high. Half of the resistivity at 77 K comes from phonons under 20.9 meV.", "The mean free path, weighted by the current, is 46.6 nm. A square wire 8 nm wide along the best of three directions at right angles would have 121 μΩ cm, if its walls scatter every electron diffusely. Wires in other directions may differ: in our two tests on cubic metals, they gave up to 7% more in NiAl, and about twice as much in ReO₃.", "By Drude's formula, the resistivity is scaled from the plasma energy on the Fermi surface's mesh to the converged one. The mean free path isn't scaled, and its change with the mesh isn't given. With an eighth of the points on the mesh for the Fermi surface, the resistivity comes out 2% lower, and changes by up to 2% along single directions, and the wire's differs by 1%. The full mesh's density of states is within 3% of the converged one. The phonons' own mesh wasn't refined. At q = (0, 0, 0.5), q = (0.5, 0.5, 0) and q = (1, 0, −0.5) in the reciprocal axes of the cell that is given, where a distortion would double the primitive cell, the phonons are merely interpolated, so an instability there could be missed."], "on_the_method": {"known_error": "In our tests it gave 0.35 to 1.6 times the measured resistivities of 37 compounds, and typically 0.85 times. Those runs had passed the checks that this one failed."}}, "run_times": {"this_property": ["r²SCAN single point, 3 runs (6 atoms): from 5 s (108 k-points) to 22 s (960 k-points) on 4 vCPUs (Intel Xeon), summing to 39 s.", "r²SCAN relaxation (6 atoms, 200 k-points, 2 steps): 9 s on 4 vCPUs (Intel Xeon).", "r²SCAN DFPT electron–phonon coupling with its ground state, Boltzmann resistivity and Eliashberg equations (6 atoms, 648 k-points, 24-point q-mesh, 12,288-point fine k- and q-mesh): 6.4 h on 60 vCPUs (Intel Xeon).", "Together these used 385 vCPU-hours."]}}